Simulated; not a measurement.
{"formula": "HfPdSb", "space_group": "Pnma", "property": "dilute substitutional solute", "of": {"solute": "Mn"}, "method": {"name": "r²SCAN supercell, relaxed in a fixed cell and corrected for its strain", "program": "dft", "known_error": "In pure non-magnetic metals, plain r²SCAN missed 22 measured heats of solution by 0.13 eV on average and up to 0.5, 32 changes of volume by 0.6 Å³ and up to 3.8, with transition metals' the worst, and 18 bindings with a vacancy by 0.07 eV and up to 0.2, and all three heats at saturation were 0.3 to 0.7 eV too high; no compound was checked."}, "notes": ["One atom of Mn took the place of one of Pd or Sb or Hf in a supercell of 48 atoms that repeats every 10.4 Å, and the atoms were relaxed in the fixed cell. Each of three unlike sites was calculated.", "The values leave out spin–orbit coupling."], "values": {"replaces": "Pd", "heat_of_solution_from_its_element_eV": -0.01, "chemical_potential_of_the_replaced_atom_for_that_heat_from_its_element_eV": -0.97, "heat_of_solution_at_saturation_eV": 0.11, "change_of_volume_Å3_per_solute_atom": -1.2, "solute_moment_μB": 3.1}, "structure": {"cell": {"a": 6.642, "b": 4.393, "c": 7.951}, "sites": [["Hf", "4c", 0.0166, 0.25, 0.2078], ["Pd", "4c", 0.1662, 0.25, 0.5754], ["Sb", "4c", 0.2578, 0.25, 0.9]], "relaxed_in": "r²SCAN", "starting_structure": "a calculated one from the Materials Cloud three-dimensional crystals database, as copied in the data set Massive Atomic Diversity"}, "ground_state": {"method": "r²SCAN", "program": "dft", "energy_above_hull_meV_per_atom": 117, "magnetic_order": "none"}, "notes_on_the_results": {"notes": ["Its heat of solution on Pd is −0.01 eV, counted from antiferromagnetic δ-Mn (space group Im-3m, lower in r²SCAN than its usual form). By these energies the host lies above a mixture of other phases, and so can't grow in equilibrium. The conditions that those would set stand in for its growth, with a chemical potential, counted from the element at 0 K, of −0.97 eV for Pd. The heat would be 0.19 eV on Sb and 0.27 eV on Hf. At saturation the heat on Pd is 0.11 eV, with chemical potentials, counted from the elements at 0 K, of −0.12 eV for Mn and −0.97 eV for Pd, in equilibrium with solid HfPd₃ from the Materials Project, solid HfSb from the Materials Project, solid Hf₃Pd₄Sb₄ from OQMD and solid MnPd from the Materials Project. That heat depends on how stable solid Hf₃Pd₄Sb₄ really is, for which only a predicted structure was used. The higher the heat at saturation, the less dissolves. The host lies 117 meV per atom above its competing phases of other formulas, and is taken as level with them for the chemical potentials, which is a convention: setting them by the host and some of those phases could move a heat by many times that much.", "With the Mn on Pd, relaxing moves the nearest atoms: 4 Sb by between 0.09 Å inwards and 0.03 Å outwards; 3 Hf by 0.03 Å inwards. The Mn ends 0.13 Å off the site, and as nearest neighbours has 4 Sb at 2.62 Å and 3 Hf at 2.99 Å. By the cell's stress and the host's bulk modulus, each atom of Mn would shrink the crystal by 1.2 Å³, or 6% of a mean atom's volume. The Mn has a moment of 3.09 μB. A real solute's may fluctuate or be screened, which this calculation can't show, and its size and heat depend on it. The cell has a net moment of 2.67 μB, along the solute's. The host's largest moments, up to 0.13 μB, are on 2 Hf at 3.0 Å and 1 Hf at 3.1 Å from the solute's site.", "On Sb the Mn would change the volume by −3.1 Å³, has a moment of 3.73 μB, and has 4 Pd at 2.57 to 2.62 Å and 5 Hf at 2.76 to 2.93 Å. On Hf it would change the volume by −0.4 Å³, has a moment of 4.22 μB, and has 5 Sb at 2.91 to 3.01 Å, 6 Pd at 2.92 to 3.40 Å and 2 Hf at 3.35 to 3.41 Å.", "No site between the atoms was calculated. Each cell was relaxed again after the Mn had been pushed 0.3 Å off its place, so that no symmetry could hold it. That gained no more than 0.02 eV. A lower form may still have been missed. Zero-point motion and the entropy of vibrations are left out."]}, "run_times": {"this_property": ["Choice of a supercell: 2 s on 16 vCPUs (AMD EPYC).", "r²SCAN single point, 9 runs: from 23 s (12 atoms, 768 k-points) to 12 min (48 atoms, 192 k-points, spin-polarised) on 16 vCPUs, summing to 27 min.", "r²SCAN relaxation in a fixed cell, 12 runs (48 atoms, 16 k-points): from 40 s (6 steps) to 4.8 min (spin-polarised, 9 steps) on 16 vCPUs, summing to 21 min.", "Together these used 13 vCPU-hours.", "Its runs, timed or not, include those on the perfect crystal, but not any shared ones behind its elements' energies and its competing phases."]}}